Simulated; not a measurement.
{"formula": "Mg2Ni6BC", "space_group": "Fm-3m", "property": "relaxed structure and formation energy", "method": {"name": "r²SCAN", "program": "dft", "known_error": "On magnetic metals in our tests, it missed measured formation enthalpies by 0.08 eV per atom and volumes by 2% on average. Its competing phases and elements may have used any of our builds. Put on one zero, their energies agreed within 0.13 meV per atom in nine of ten, but about one magnetic run in fifty ended in another state."}, "notes": ["A learned potential took the relaxation's first steps, and DFT finished it. No distortion of lower symmetry was looked for, except any that an order of spins or orbitals brings, so the crystal may be unstable against one.", "The hull is built from a list of measured and predicted phases of these elements, in the same method. Most of those were relaxed by a learned potential and then loosely by DFT, which in a few left the potential's cell as it was.", "In our tests the cohesive energies of 22 transition metals missed by 0.4 eV per atom on average, and a compound carries its elements' errors in proportion.", "The states at the Fermi level are averaged over about 0.1 eV.", "Our list of phases has no other structure of this formula, so none was compared."], "caution": "Some of these results are doubtful; see the notes after them.", "values": {"formation_energy_eV_per_atom": -0.17, "energy_above_hull_meV_per_atom": 70, "cohesive_energy_eV_per_atom": 4.68, "band_gap_eV": 0.0, "states_at_fermi_level_per_eV_per_atom": 0.81, "unenhanced_sommerfeld_coefficient_mJ_per_K2_per_mol_of_atoms": 1.9, "density_g_per_cm3": 6.38, "volume_Å3_per_atom": 11.03, "magnetic_order": "ferromagnetic", "kind_of_order_is_decided_in_this_method": false, "net_moment_μB_per_formula_unit": 1.25, "dimensions_of_bonding": 3, "is_polar": false, "nearest_neighbours_Å": {"Ni–C": 1.87, "Ni–B": 1.93, "Mg–Ni": 2.69}, "neighbours": {"Mg": "12 Ni at 2.69 Å [cuboctahedron]", "Ni": "1 C at 1.87 Å, 1 B at 1.93 Å (C–Ni–B 180°), 8 Ni (4 at 2.65 and 4 at 2.73 Å) and 4 Mg at 2.69 Å", "B": "6 Ni at 1.93 Å [BNi₆ octahedron]", "C": "6 Ni at 1.87 Å [CNi₆ octahedron]"}, "shortest_distances_of_other_pairs_Å": {"Mg–Mg": 3.81}, "lowest_mixture_of_other_formulas": [{"formula": "Mg2Ni6C", "space_group": "Fm-3m", "share_of_atoms": 0.675, "formation_energy_eV_per_atom": -0.18, "structure_is_from": "Alexandria"}, {"formula": "MgNi3B2", "space_group": "P6_422", "share_of_atoms": 0.3, "formation_energy_eV_per_atom": -0.393, "structure_is_from": "the Materials Project"}, {"formula": "C", "share_of_atoms": 0.025}], "energy_above_that_mixture_meV_per_atom": 70}, "structure": {"cell": {"a": 7.614}, "sites": [["Mg", "8c", 0.25, 0.25, 0.25], ["Ni", "24e", 0.2537, 0, 0], ["B", "4a", 0, 0, 0], ["C", "4b", 0.5, 0.5, 0.5]], "relaxed_in": "r²SCAN", "before_relaxation": {"source": "a calculated one from the Alexandria database", "space_group": "Fm-3m", "cell": {"a": 7.673}, "sites": [["Mg", "8c", 0.25, 0.25, 0.25], ["Ni", "24e", 0.2537, 0, 0], ["B", "4a", 0, 0, 0], ["C", "4b", 0.5, 0.5, 0.5]]}}, "notes_on_the_results": {"notes": ["The formation energy is relative to hcp Mg, ferromagnetic fcc Ni, α-rhombohedral B and graphite.", "The magnetic order is undecided, since the lowest states are too close to rank with confidence. DFT often gives a metal weak moments that the real one lacks, so this one's may not be real."]}, "run_times": {"relaxation_and_ground_state": ["The learned potential PET-OMat, first guess at the structure, which DFT may not use (10 atoms): 13 s on 4 vCPUs (AMD EPYC).", "r²SCAN single point, 14 runs (10 atoms): from 6 s (7×7×7 k-mesh, light settings) to 34 s (7×7×7 k-mesh, spin-polarised, light settings) on 4 vCPUs (AMD EPYC), summing to 3.9 min.", "r²SCAN single point, 3 runs (20 atoms, spin-polarised, light settings): from 10 s to 14 s (both of those: 256 k-points) on 16 vCPUs (AMD EPYC), summing to 35 s.", "r²SCAN relaxation (10 atoms, 7×7×7 k-mesh, spin-polarised, 5 steps): 7 s on 16 vCPUs (AMD EPYC).", "r²SCAN single point with band energies (10 atoms, 9×9×9 k-mesh, bands at 72 k-points, spin-polarised): 11 s on 16 vCPUs (AMD EPYC).", "Together these used 30 vCPU-minutes."]}}